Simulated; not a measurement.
{"formula": "La2ScPd3Al4", "space_group": "P-4m2", "property": "relaxed structure and formation energy", "method": {"name": "r²SCAN", "program": "dft", "known_error": "On alloys and other crystals with few anions or none in our tests, it missed measured formation enthalpies by 0.05 eV per atom and volumes by 1.5% on average. Its competing phases and elements may have used any of our builds. Put on one zero, their energies agreed within 0.13 meV per atom in nine of ten, but about one magnetic run in fifty ended in another state."}, "notes": ["A learned potential took the relaxation's first steps, and DFT finished it. No distortion of lower symmetry was looked for, except any that an order of spins or orbitals brings, so the crystal may be unstable against one.", "The hull is built from a list of measured and predicted phases of these elements, in the same method. Most of those were relaxed by a learned potential and then loosely by DFT, which in a few left the potential's cell as it was.", "In our tests the cohesive energies of 22 transition metals missed by 0.4 eV per atom on average, and a compound carries its elements' errors in proportion.", "The states at the Fermi level are averaged over about 0.1 eV.", "A label such as Pd1 counts that element's sites, in the structure's order.", "Our list of phases has no other structure of this formula, so none was compared."], "structure": {"cell": {"a": 4.298, "c": 11.351}, "sites": [["La", "2g", 0, 0.5, 0.2644], ["Sc", "1a", 0, 0, 0], ["Pd", "1b", 0.5, 0.5, 0], ["Pd", "2g", 0, 0.5, 0.6205], ["Al", "1c", 0.5, 0.5, 0.5], ["Al", "1d", 0, 0, 0.5], ["Al", "2g", 0, 0.5, 0.8423]], "relaxed_in": "r²SCAN", "before_relaxation": {"source": "a calculated one from the Alexandria database", "space_group": "P-4m2", "cell": {"a": 4.288, "c": 11.476}, "sites": [["La", "2g", 0, 0.5, 0.2651], ["Sc", "1a", 0, 0, 0], ["Pd", "1b", 0.5, 0.5, 0], ["Pd", "2g", 0, 0.5, 0.6227], ["Al", "1c", 0.5, 0.5, 0.5], ["Al", "1d", 0, 0, 0.5], ["Al", "2g", 0, 0.5, 0.8436]]}}, "values": {"formation_energy_eV_per_atom": -0.729, "energy_above_hull_meV_per_atom": 111, "cohesive_energy_eV_per_atom": 4.58, "band_gap_eV": 0.0, "states_at_fermi_level_per_eV_per_atom": 0.78, "unenhanced_sommerfeld_coefficient_mJ_per_K2_per_mol_of_atoms": 1.84, "density_g_per_cm3": 5.94, "volume_Å3_per_atom": 20.97, "magnetic_order": "none", "dimensions_of_bonding": 3, "is_polar": false, "nearest_neighbours_Å": {"Pd–Al": 2.52, "Sc–Al": 2.8, "La–Al": 3.27}, "neighbours": {"La": "8 Al (4 at 3.27 and 4 at 3.43 Å), 6 Pd (4 at 3.31 and 2 at 3.69 Å) and 2 Sc at 3.69 Å", "Sc": "4 Al at 2.80 Å, 4 Pd at 3.04 Å and 4 La at 3.69 Å [distorted cuboctahedron]", "Pd1": "4 Al at 2.80 Å, 4 Sc at 3.04 Å and 4 La at 3.69 Å [distorted cuboctahedron]", "Pd2": "5 Al (1 at 2.52 and 4 at 2.55 Å) and 4 La at 3.31 Å", "Al1 and Al2": "4 Pd at 2.55 Å, 4 Al at 3.04 Å and 4 La at 3.43 Å [distorted cuboctahedron]", "Al3": "3 Pd (1 at 2.52 and 2 at 2.80 Å), 2 Sc at 2.80 Å and 4 La at 3.27 Å"}, "lowest_mixture_of_other_formulas": [{"formula": "LaPdAl", "space_group": "Pnma", "share_of_atoms": 0.45, "formation_energy_eV_per_atom": -0.838, "structure_is_by_analogy": true}, {"formula": "Sc6Pd5Al7", "space_group": "P6_3/mcm", "share_of_atoms": 0.3, "formation_energy_eV_per_atom": -0.864, "structure_is_by_analogy": true}, {"formula": "LaPd2Al3", "space_group": "P6/mmm", "share_of_atoms": 0.15, "formation_energy_eV_per_atom": -0.877, "structure_is_from": "the Materials Project"}, {"formula": "La3Pd2Al7", "space_group": "R-3m", "share_of_atoms": 0.1, "formation_energy_eV_per_atom": -0.714, "structure_is_from": "Alexandria"}], "energy_above_that_mixture_meV_per_atom": 111}, "notes_on_the_results": {"notes": ["The formation energy is relative to double hcp La, hcp Sc (ferromagnetic in r²SCAN, unlike the real metal; the moments lower that metal by about 40 meV per Sc atom), fcc Pd (ferromagnetic in r²SCAN, unlike the real metal; the moments lower that metal by about 10 meV per Pd atom) and fcc Al.", "No lower state came from starting with parallel or opposed spins."]}, "run_times": {"relaxation_and_ground_state": ["The learned potential PET-MAD, first guess at the structure, which DFT may not use (10 atoms): 16 s on 4 vCPUs (AMD EPYC).", "r²SCAN single point, 12 runs (10 atoms): from 16 s (144 k-points, light settings) to 42 s (384 k-points) on 4 vCPUs (Intel Xeon), summing to 6.4 min.", "r²SCAN relaxation (10 atoms, 196 k-points, 5 steps): 7 s on 16 vCPUs (AMD EPYC).", "r²SCAN single point with band energies (10 atoms, 256 k-points, bands at 121 k-points): 20 s on 16 vCPUs (Intel Xeon).", "Together these used 34 vCPU-minutes."]}}